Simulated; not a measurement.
{"material": "amorphous SiO₂/largely crystalline HfO₂ with an oxide layer of Tm", "family": "dipole layers between amorphous silica and largely crystalline hafnia", "design": {"dopant": "Tm", "codopant": null, "share": 50}, "added_cations_1e14_per_cm2": {"Tm": 7.26}, "method": "Learned potentials made this structure. NEP89 quenched the two films, and PET-MAD relaxed them, and then, with every mass set to 25 u, melted the middle of the stack at 5000 K, held it at 3200 K for 4.5 ps, cooled it to 1400 K in 9 ps and then to 100 K, and relaxed it. r²SCAN in our DFT code at 500 eV (PAW, Γ point, dipole correction) then relaxed it for up to 12 steps, towards 0.12 eV/Å. Atoms tagged 0 stayed where the potentials put them, and those tagged 2 moved as one body. The undoped stacks' and crystalline oxides' values were calculated beforehand in our DFT code, with the same PAW files. A threshold shift is the vacuum step of a blank, which is the same stack with a layer of HfO₂, less this stack's. The learned potential is poor for open 4f shells, so it melted Lu in place of Tm, and only the DFT relaxation tells the two apart. There Tm is trivalent, with its 4f electrons held in the core, so their levels are left out of the gap.", "check_against_measurements": "This method missed its check: for six elements, differences between mean shifts were 0.32 V off, where 0.25 was allowed and predicting no change gives 0.44. That supports a large change's direction, and not its size. The other quantities are unchecked. No measured shift was compared for Tm.", "limits": "There is no silicon channel, gate metal or fixed charge, and the layer was put at the interface by hand. The potentials have no explicit long-range electrostatics. PET-MAD's energies favour large dipoles more than r²SCAN's do, so it probably exaggerates differences between layers. The slab's free faces can set its gap. The melt's height is fixed by an assumed volume for each oxide, which the added thickness mostly repeats.", "note": "This is one small glass. Its step scatters from glass to glass by 0.6 to 1.2 V, depending on the layer, so only the mean of many is a prediction. A state's shares are as our DFT code divides it among the atoms, and another division would give other shares.", "caution": "Some of these results are doubtful; see the notes after them.", "zero_of_the_shifts": "The blank only adds HfO₂ to HfO₂, which should shift nothing, yet its vacuum step lies 0.26 ± 0.05 V from that of the stack with no layer, for an unknown cause. So the zero of these shifts is unsure by about that much, and those from the blank were mostly more negative than the measured ones.", "threshold_shift_of_all_cells_V": {"mean": -0.266, "standard_error": 0.083, "cells": 126, "mean_from_the_stack_with_no_layer": -0.01}, "r2SCAN": {"vacuum_step_hafnia_less_silica_eV": -1.285, "slab_gap_eV": 3.682, "highest_filled_state_shares": {"O": 0.91, "Si": 0.0, "Hf": 0.01, "Tm": 0.08}, "lowest_empty_state_shares": {"O": 0.42, "Si": 0.0, "Hf": 0.56, "Tm": 0.02}, "threshold_shift_V": -0.3, "largest_force_left_eV_per_angstrom": 0.093, "dopants": {"Tm": {"effective_coordination_number": 5.28, "oxygen_bond_angstrom": 2.208, "share_of_its_oxygens_on_Si": 0.43, "share_of_its_oxygens_on_Hf": 0.54}}, "Si_O_Si_bridges": 43, "oxygens_on_one_Si": 10, "O_O_bonds": 0}, "structure_from_the_learned_potentials": {"cell_angstrom": [10.5, 10.5, 29.0], "elements": "O O Si O O O O Si O O O Si O O O Si O Si Si O O O O O O O Si O Si Si O O O Si O O Si O Si O Si O O O O Si O O Si O Si O O O O Si O O Si O O Si Si O O Si Si O Si Si O O O Hf O Hf O Hf Hf Hf Hf Hf O O O O O Hf O O O O O O O Hf O Hf O Hf O Hf O O Hf O Hf O Hf O O O Hf O O O O Hf O O O O O Hf O Hf Hf O O O Hf O Hf O O O O Hf O Hf O O O O O Tm O Tm O Tm Tm O O O O O O O Tm O Tm O Tm Tm", "tags": "01110110011110011111010011011001010100000110011000001100011110110000110111122212122222121112121122212221112212111122212212121121121111112222212111111111111111111111", "positions_angstrom": [[8.967, 6.445, 8.322], [10.125, 8.891, 12.139], [5.347, 3.869, 12.251], [4.759, 6.791, 9.902], [9.405, 0.626, 8.208], [6.935, 3.541, 12.207], [9.406, 4.801, 10.478], [9.169, 3.607, 6.453], [5.308, 5.463, 5.494], [4.724, 3.703, 13.776], [7.342, 1.121, 12.895], [8.526, 8.829, 11.662], [4.385, 8.125, 11.999], [7.286, 8.563, 8.086], [1.901, 3.538, 7.735], [0.68, 10.137, 11.992], [8.485, 10.175, 10.668], [1.959, 4.296, 9.162], [9.694, 10.253, 9.543], [3.046, 9.436, 9.914], [4.008, 9.13, 7.575], [3.568, 4.665, 9.296], [6.119, 5.39, 7.927], [0.86, 5.498, 8.995], [4.594, 0.217, 11.6], [9.199, 2.396, 11.348], [3.455, 10.267, 8.57], [6.525, 2.234, 15.268], [3.599, 9.445, 11.442], [6.698, 5.622, 6.375], [3.082, 10.198, 5.413], [0.51, 0.164, 10.439], [2.336, 0.606, 7.746], [7.623, 2.144, 11.678], [7.866, 4.524, 6.028], [0.635, 0.76, 13.143], [9.377, 0.523, 6.581], [7.292, 7.122, 6.019], [1.704, 3.716, 6.132], [3.676, 7.601, 5.279], [1.979, 0.696, 6.151], [2.229, 9.571, 12.345], [7.626, 8.669, 12.943], [3.804, 6.419, 7.459], [4.608, 0.813, 9.093], [3.584, 2.82, 14.631], [6.7, 1.621, 10.44], [8.884, 2.026, 6.129], [8.414, 7.812, 8.996], [9.402, 3.874, 8.038], [4.685, 5.792, 8.65], [0.396, 0.261, 6.004], [1.206, 3.426, 10.382], [4.088, 3.048, 16.173], [2.661, 4.949, 5.569], [9.754, 5.168, 8.943], [0.123, 4.007, 5.771], [0.127, 4.055, 12.768], [7.35, 1.067, 14.515], [5.221, 5.455, 11.999], [8.085, 7.648, 10.576], [7.172, 8.71, 6.452], [10.283, 3.657, 11.247], [4.593, 2.805, 11.241], [8.358, 9.813, 6.083], [4.127, 9.036, 5.958], [3.829, 6.07, 5.876], [2.122, 2.226, 5.576], [4.174, 6.574, 11.434], [5.1, 1.374, 10.558], [5.762, 9.239, 5.786], [9.779, 8.739, 8.962], [9.768, 6.242, 17.591], [7.89, 3.088, 18.427], [2.014, 4.119, 17.97], [3.924, 9.342, 22.186], [0.422, 5.46, 23.666], [2.171, 1.505, 23.289], [2.028, 7.591, 19.758], [7.419, 4.098, 22.196], [5.494, 5.719, 19.529], [2.172, 6.757, 23.294], [9.162, 5.508, 21.714], [7.424, 7.906, 23.721], [9.16, 0.257, 21.703], [0.422, 7.903, 23.717], [3.497, 9.358, 20.012], [0.421, 4.094, 22.191], [7.376, 9.576, 20.022], [1.784, 7.31, 17.819], [5.84, 2.227, 18.112], [5.675, 8.227, 21.905], [3.99, 6.97, 19.218], [2.171, 5.507, 21.711], [7.325, 6.864, 19.124], [8.746, 6.012, 15.857], [7.419, 2.653, 23.719], [7.421, 9.344, 22.186], [9.168, 2.981, 21.902], [9.174, 5.774, 19.497], [9.171, 8.227, 21.902], [0.42, 9.343, 22.188], [7.416, 0.211, 23.66], [9.728, 3.909, 18.998], [7.19, 8.528, 17.995], [0.504, 1.423, 19.57], [9.167, 1.507, 23.288], [5.67, 2.981, 21.905], [2.332, 0.463, 19.664], [5.673, 5.51, 21.713], [4.04, 1.584, 19.895], [2.705, 6.07, 15.572], [0.642, 2.458, 17.674], [9.168, 1.596, 17.81], [3.923, 0.208, 23.659], [2.173, 2.978, 21.9], [0.422, 2.651, 23.712], [9.247, 0.303, 19.52], [5.669, 0.258, 21.701], [3.922, 7.902, 23.716], [7.339, 4.415, 19.95], [2.172, 8.228, 21.902], [0.391, 6.534, 20.061], [5.673, 6.757, 23.299], [5.809, 10.053, 18.003], [3.879, 3.187, 18.376], [5.67, 1.504, 23.289], [3.681, 9.488, 16.009], [4.139, 4.254, 20.074], [0.414, 0.21, 23.659], [5.891, 0.703, 19.64], [7.671, 1.614, 19.891], [1.148, 5.6, 16.801], [0.753, 9.361, 20.002], [0.717, 8.854, 15.281], [8.274, 8.023, 16.017], [7.418, 5.461, 23.676], [9.17, 6.758, 23.298], [3.918, 2.65, 23.719], [3.922, 4.094, 22.193], [2.169, 0.255, 21.706], [0.083, 3.756, 16.222], [3.922, 5.46, 23.668], [3.724, 1.241, 14.451], [0.819, 1.11, 16.017], [2.098, 10.226, 14.759], [6.602, 10.234, 15.121], [5.978, 4.278, 15.794], [2.554, 1.55, 17.921], [5.006, 0.72, 16.268], [3.72, 7.575, 16.88], [5.144, 4.837, 17.762], [2.157, 3.445, 14.269], [2.71, 6.127, 11.91], [0.023, 5.974, 14.981], [7.02, 5.903, 14.771], [8.908, 1.101, 14.901], [7.817, 4.4, 16.862], [6.61, 8.053, 14.649], [5.83, 7.656, 16.73], [1.652, 5.476, 13.626], [9.027, 9.461, 18.039], [0.089, 2.453, 14.422], [9.698, 9.895, 16.033]]}, "structure_after_r2SCAN": {"cell_angstrom": [10.5, 10.5, 29.0], "elements": "O O Si O O O O Si O O O Si O O O Si O Si Si O O O O O O O Si O Si Si O O O Si O O Si O Si O Si O O O O Si O O Si O Si O O O O Si O O Si O O Si Si O O Si Si O Si Si O O O Hf O Hf O Hf Hf Hf Hf Hf O O O O O Hf O O O O O O O Hf O Hf O Hf O Hf O O Hf O Hf O Hf O O O Hf O O O O Hf O O O O O Hf O Hf Hf O O O Hf O Hf O O O O Hf O Hf O O O O O Tm O Tm O Tm Tm O O O O O O O Tm O Tm O Tm Tm", "tags": "01110110011110011111010011011001010100000110011000001100011110110000110111122212122222121112121122212221112212111122212212121121121111112222212111111111111111111111", "positions_angstrom": [[8.967, 6.445, 8.322], [10.261, 8.777, 12.025], [5.494, 3.845, 12.121], [4.821, 6.822, 9.859], [9.405, 0.626, 8.208], [7.076, 3.525, 12.014], [9.428, 4.784, 10.476], [9.169, 3.607, 6.453], [5.308, 5.463, 5.494], [4.927, 3.627, 13.648], [7.406, 1.102, 12.774], [8.643, 8.796, 11.636], [4.554, 8.103, 11.983], [7.286, 8.563, 8.086], [1.901, 3.538, 7.735], [0.814, 10.023, 11.888], [8.596, 10.162, 10.675], [1.972, 4.31, 9.15], [9.761, 10.227, 9.508], [3.126, 9.386, 9.899], [4.008, 9.13, 7.575], [3.577, 4.683, 9.294], [6.119, 5.39, 7.927], [0.86, 5.498, 8.995], [4.699, 0.186, 11.567], [9.302, 2.323, 11.226], [3.455, 10.267, 8.57], [6.692, 2.178, 15.163], [3.736, 9.396, 11.4], [6.698, 5.622, 6.375], [3.082, 10.198, 5.413], [0.63, 0.077, 10.346], [2.336, 0.606, 7.746], [7.722, 2.086, 11.541], [7.866, 4.524, 6.028], [0.79, 0.648, 13.023], [9.377, 0.523, 6.581], [7.292, 7.122, 6.019], [1.704, 3.716, 6.132], [3.676, 7.601, 5.279], [1.979, 0.696, 6.151], [2.351, 9.439, 12.281], [7.792, 8.668, 12.946], [3.804, 6.419, 7.459], [4.608, 0.813, 9.093], [3.774, 2.727, 14.467], [6.784, 1.552, 10.321], [8.884, 2.026, 6.129], [8.414, 7.812, 8.996], [9.402, 3.874, 8.038], [4.685, 5.792, 8.65], [0.396, 0.261, 6.004], [1.252, 3.413, 10.349], [4.267, 2.987, 16.001], [2.661, 4.949, 5.569], [9.754, 5.168, 8.943], [0.123, 4.007, 5.771], [0.183, 3.997, 12.709], [7.516, 1.036, 14.385], [5.336, 5.432, 11.905], [8.109, 7.644, 10.571], [7.172, 8.71, 6.452], [10.327, 3.623, 11.191], [4.698, 2.79, 11.144], [8.358, 9.813, 6.083], [4.127, 9.036, 5.958], [3.829, 6.07, 5.876], [2.122, 2.226, 5.576], [4.296, 6.572, 11.392], [5.186, 1.343, 10.512], [5.762, 9.239, 5.786], [9.788, 8.72, 8.915], [9.95, 6.148, 17.428], [8.173, 2.95, 18.185], [2.253, 3.966, 17.838], [4.22, 9.203, 21.981], [0.719, 5.322, 23.46], [2.467, 1.366, 23.084], [2.267, 7.411, 19.596], [7.716, 3.959, 21.991], [5.764, 5.604, 19.338], [2.469, 6.618, 23.089], [9.458, 5.369, 21.509], [7.72, 7.767, 23.515], [9.456, 0.118, 21.497], [0.718, 7.764, 23.511], [3.79, 9.214, 19.802], [0.718, 3.956, 21.986], [7.642, 9.469, 19.839], [2.013, 7.179, 17.655], [6.087, 2.131, 17.93], [5.971, 8.088, 21.7], [4.218, 6.807, 19.08], [2.467, 5.368, 21.505], [7.583, 6.759, 19.027], [8.897, 6.001, 15.701], [7.716, 2.514, 23.513], [7.718, 9.205, 21.981], [9.465, 2.842, 21.697], [9.401, 5.62, 19.323], [9.467, 8.088, 21.697], [0.717, 9.204, 21.982], [7.712, 0.072, 23.455], [9.983, 3.776, 18.775], [7.442, 8.419, 17.889], [0.814, 1.273, 19.339], [9.464, 1.368, 23.083], [5.966, 2.842, 21.699], [2.643, 0.308, 19.456], [5.969, 5.371, 21.507], [4.299, 1.471, 19.729], [2.864, 5.891, 15.428], [0.951, 2.287, 17.464], [9.452, 1.446, 17.585], [4.22, 0.069, 23.454], [2.47, 2.839, 21.694], [0.718, 2.512, 23.506], [9.539, 0.184, 19.324], [5.965, 0.119, 21.495], [4.218, 7.763, 23.511], [7.613, 4.271, 19.731], [2.468, 8.089, 21.697], [0.662, 6.323, 19.86], [5.97, 6.618, 23.093], [6.073, 9.958, 17.835], [4.128, 3.084, 18.208], [5.966, 1.365, 23.084], [4.023, 9.245, 15.718], [4.434, 4.126, 19.897], [0.71, 0.071, 23.454], [6.171, 0.619, 19.453], [7.969, 1.503, 19.674], [1.308, 5.453, 16.691], [1.025, 9.213, 19.83], [0.871, 8.773, 15.144], [8.418, 7.996, 15.885], [7.715, 5.322, 23.471], [9.467, 6.619, 23.093], [4.215, 2.511, 23.513], [4.218, 3.955, 21.988], [2.465, 0.116, 21.501], [0.374, 3.62, 16.064], [4.218, 5.321, 23.463], [3.914, 1.141, 14.324], [1.058, 0.985, 15.826], [2.325, 10.068, 14.609], [6.821, 10.2, 15.026], [6.162, 4.23, 15.627], [2.906, 1.35, 17.673], [5.186, 0.642, 16.146], [3.944, 7.367, 16.731], [5.336, 4.748, 17.579], [2.36, 3.322, 14.014], [2.824, 6.144, 11.826], [0.174, 5.881, 14.871], [7.167, 5.891, 14.612], [9.081, 1.083, 14.714], [8.036, 4.331, 16.664], [6.665, 8.04, 14.583], [6.064, 7.467, 16.71], [1.787, 5.383, 13.519], [9.3, 9.324, 17.891], [0.296, 2.356, 14.258], [9.842, 9.842, 15.857]]}, "notes_on_the_results": {"known_limit": "Where our DFT code holds a lanthanide's 4f shell in the core, it uses pslibrary's PAW files with an added f projector. That projector was set by agreement with VASP, so a repeat in VASP isn't wholly independent. "}, "run_times": ["melt and quench of 2 cells with the learned potential PET-MAD, 64 runs (164 atoms): 2,026 to 4,630 s each on 4 vCPUs (AMD EPYC, Intel Xeon).", "r²SCAN relaxation in our DFT code, 127 runs (164 atoms): 117 to 1,345 s each on 16 vCPUs (AMD EPYC, Intel Xeon).", "HSE06 single point in our DFT code, 4 runs (164 atoms): 503 to 930 s each on 16 vCPUs (AMD EPYC, Intel Xeon)."]}